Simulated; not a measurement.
{"formula": "PdZn2In", "space_group": "Cmcm", "property": "Bader charges", "method": {"name": "r²SCAN, with Bader's analysis of the density", "program": "our DFT code", "known_error": "In our tests on over 100 crystals, our DFT code's and VASP's mean charges of an element differed by 0.01 e in the median, and by about 0.3 e at most, in perchlorates, where our DFT code's match a calculation with all the electrons."}, "notes": ["A Bader charge is not an oxidation state: in a salt it's usually smaller, and in an alloy it also counts how the atoms share the space.", "Our own script averages the atoms' charges, and gives any maximum of the density on a bond between two like atoms of a non-metal or metalloid to those atoms.", "Electrons between the atoms, as in an electride, count as an atom's unless the density has a maximum there."], "structure": {"cell": {"a": 3.371, "b": 9.67, "c": 8.35}, "sites": [["Pd", "4c", 0, 0.2399, 0.25], ["Zn", "8f", 0, 0.3598, 0.5356], ["In", "4c", 0, 0.9612, 0.25]], "relaxed_in": "r²SCAN", "starting_structure": "a calculated one from the Alexandria database"}, "values": {"mean_charges_e": {"Pd": -0.78, "Zn": 0.18, "In": 0.42}, "mean_basin_volumes_Å3": {"Pd": 18.8, "Zn": 15.0, "In": 19.2}}, "ground_state": {"method": "r²SCAN", "program": "our DFT code", "energy_above_hull_meV_per_atom": 105, "magnetic_order": "none"}, "run_times": {"this_property": ["Our DFT code, r²SCAN single point with Bader charges (8 atoms, 600 k-points): 23 s on 4 vCPUs (AMD EPYC)."]}}